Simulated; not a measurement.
{"formula": "Nd3Si2O8Cl", "space_group": "Pnma", "property": "refractive index and optical absorption", "method": {"name": "r²SCAN by independent particles, moved to HSE06's gap, without excitons, local fields, phonons or spin–orbit coupling", "program": "our DFT code", "known_error": "We have no test with 4f electrons held in the core, and in our tests on 54 other crystals with direct gaps over 1.2 eV, it missed the refractive index measured below the gap by 3% on average."}, "notes": ["The 4f electrons of Nd are held in the core, so every transition from or to them is missing, and the real crystal can absorb light below these onsets.", "Coordinates of k are in the reciprocal axes of the conventional cell.", "The remaining notes are on the crystal's structure and ground state.", "Nd is calculated as trivalent, with its 4f electrons held in the core, so their moment and levels are left out. Its PAW file is pslibrary's, regenerated with an added f projector that was set by agreement with VASP.", "The gap in r²SCAN is usually too narrow, but the 4f levels that are left out, above all Pr's and Tb's, can really lie inside a wide gap, and make the real one narrower still."], "structure": {"cell": {"a": 7.132, "b": 18.228, "c": 6.329}, "sites": [["Nd", "4c", 0.1939, 0.25, 0.1182], ["Nd", "8d", 0.0232, 0.5912, 0.3739], ["Si", "8d", 0.0321, 0.6, 0.8785], ["O", "8d", 0.0172, 0.5313, 0.7178], ["O", "8d", 0.0448, 0.6736, 0.724], ["O", "8d", 0.152, 0.1185, 0.9726], ["O", "8d", 0.2022, 0.5954, 0.0465], ["Cl", "4c", 0.4425, 0.25, 0.7583]], "relaxed_in": "r²SCAN", "starting_structure": "a measured one from the Crystallography Open Database"}, "values": {"refractive_index_at_long_wavelengths": 1.81, "electronic_permittivity": 3.27, "refractive_index_at_589_nm": 1.83, "refractive_index_at_589_nm_by_polarisation": {"along a": 1.82, "along b": 1.83, "along c": 1.84}, "birefringence_at_long_wavelengths": 0.012, "birefringence_at_589_nm": 0.012, "abbe_number": 54, "onset_of_direct_absorption_at_1_per_μm_eV": 6.67, "onset_above_band_gap_eV": 0.73, "onset_of_direct_absorption_at_10_per_μm_eV": 7.28, "direct_absorption_at_589_nm_per_μm": 0, "efficiency_of_an_ideal_solar_cell_0.5_μm_thick_by_direct_absorption_percent": 0.0}, "ground_state": {"method": "r²SCAN", "program": "our DFT code", "energy_above_hull_meV_per_atom": 0, "magnetic_order_without_4f_moments": "none"}, "notes_on_the_results": {"notes": ["Every transition is moved up by 1.10 eV, which makes the least direct gap 6.06 eV, as in HSE06. The band gap in HSE06 is 5.94 eV, and without phonons nothing is absorbed between the two.", "The transition across r²SCAN's least direct gap, at the zone-boundary point k = (0, 0.5, 0.5), is weak: its Kane energy 2|p|²/m is 0.03 eV, as a mean over polarisations (0.05 along a, 0.04 along b and 0.01 along c). Several states lie at each end, and the Kane energy is summed over those at one end. The first transition at that point whose mean Kane energy is 1 eV or more lies 1.73 eV higher.", "Direct absorption that is under 1 per μm, but can still matter in a thick piece, begins at the least direct gap of 6.06 eV.", "Some polarisation reaches 1 per μm at 6.57 eV, and at 6.69 eV all of them do, a spread of 0.12 eV. By axis, it is first reached at 6.69 eV along a, 6.57 eV along b and 6.68 eV along c. In between, the strongest absorption falls back to 1.2 per μm, at 6.68 eV.", "Up to 13 eV, the mean ε₂, smoothed by 0.1 eV, has a peak of 5.8 at 9.6 eV.", "The onsets share the error of HSE06's gap. In our tests on crystals other than halides to which it gave 4 to 6 eV, HSE06 missed 14 measured band gaps by 0.4 eV on average, nearly always too narrow, and 28 edges of absorption by as much, either way."]}, "run_times": {"this_property": ["Our DFT code, HSE06 single point with band energies (56 atoms, 9 k-points, bands at 7 k-points): 8.1 min on 32 vCPUs (AMD EPYC).", "Our DFT code, r²SCAN single point with independent-particle optics (56 atoms, 24 k-points, 12-point k-mesh for the optics, 424 bands, k·p interpolation between the k-points): 73 s on 16 vCPUs (AMD EPYC).", "Our DFT code, r²SCAN single point with independent-particle optics (56 atoms, 24 k-points, 1 k-point for the optics, 167 empty bands): 42 s on 16 vCPUs (AMD EPYC).", "Together these used 4.8 vCPU-hours."]}}